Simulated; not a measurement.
{"property": "formation energy and charge levels of a defect in a 2D semiconductor or insulator", "host": "monolayer WSe₂ (2H)", "formula": "WSe2", "defect": "N on a site of Se beside N on a site of Se in the same plane of atoms", "symbol": "N_Se–N_Se", "series": ["Atoms on a site of Se, beside another of the same in the same plane of atoms, in monolayer WSe₂, with what is put in changing", "Monolayers with N on the site of an anion beside N on the site of an anion in the same plane of atoms, with the host changing"], "method": "Plane-wave PAW DFT in our DFT code, on a free-standing monolayer that repeats only in its plane, with no symmetry and no vibrations. r²SCAN+rVV10 made 63 rough relaxations in a cell of 48 sites at one k-point, from different sites, remade bonds, random moves and net spins, and from the lowest neutral shapes among 120 relaxations in the learned potential PET-MAD and in another. r²SCAN+rVV10 relaxed the lowest few at each charge in the main cell of 108 sites at Γ, and HSE06, which has no dispersion here, relaxed the lowest few of those, and each charge's shape at the next. r²SCAN+rVV10 also tried HSE06's lowest. rev-vdW-DF2 relaxed only r²SCAN+rVV10's lowest, or failing that HSE06's. Each of these three functionals has its own lattice, which is held. Forces were brought under 0.025 eV/Å. The charges from −2 to +2 were tried. The screened hybrid is a single point on HSE06's structure. It is r²SCAN with a share of exact exchange that follows the sheet's calculated screening, from 6% at short range to 100% at long range. Spin–orbit coupling is only in the values that name it, which are single points with any moment along the normal. Each listed charge's lowest state in the main cell was tested by our DFT code's search for lower electronic states. A charged cell is corrected to a lone defect by our own form of the dielectric-slab correction (after Komsa and others, Phys. Rev. X 4, 031044), with r²SCAN+rVV10's static polarisabilities and the far atoms' potentials.", "lab_check_and_known_error": "This kind missed its lab check for levels, sites and ionisation energies, and passed it for the type of doping. The levels were measured by tunnelling in Mo and W dichalcogenides on substrates, while these sheets are free, and are themselves uncertain by 0.1 to 0.35 eV. With spin–orbit shifts added, HSE06's one-electron levels missed 21 measured depths by 0.30 eV on average (14% of the gap, against a mark of 10%), mostly by being shallower, and ordered 87% of clearly different pairs rightly. Its charge transition levels missed 12 by 0.29 eV (15%), the screened hybrid's by 0.27 (14%), and both ordered only 55% rightly. HSE06 had the measured type of doping in 24 of 26 cases, and the site, shape or spin in 10 of 14, some of them measured on thicker crystals, and two hosts' ionisation energies missed by 3% on average. Before doubtful measurements were set aside those were 25 of 29, 10 of 15 and, for three hosts, 6%. No formation energy was checked against a measurement. In r²SCAN+rVV10, and mostly in Mo and W dichalcogenides, a cell about twice as large moved formation energies and levels by 0.02 eV on average (under 1% of the mean energy or gap), though a shallow carrier's can move by 0.2. In that functional VASP repeated 49 formation energies to 0.02 eV on average (0.7% of their mean size), and 99 levels to under 0.01 eV (0.3% of the gap). In 59 cases from across this kind, a search with three times the starts found an HSE06 state that was over 0.1 eV lower (4% of a typical gap) at 10 of 195 charges, by up to 0.85 eV, though at none in a Mo or W dichalcogenide.", "definitions": "A defect counts as named while its guests stay near their sites and no other atom leaves its own by most of a bond. Other defects of the same atoms, such as swaps, weren't searched in full. Charge transition levels are thermodynamic, between the lowest shapes and spins found at each charge, and include the weakly screened energy of charging a sheet in vacuum. Of the band gaps, only the screened hybrid's and G₀W₀'s have that energy too, so a level just beyond another method's edge (a negative depth) can be inside a free sheet's gap. The screened hybrid's depths can be a few tenths of an eV too large, as its gap is mostly wider than G₀W₀'s and lacks spin–orbit coupling. A substrate or a dielectric would narrow the gap, and make donors and acceptors shallower. A carrier spreads over the cell if its mean weight on the outer half of the atoms is over 60% of that on all. A charge that is only such a carrier isn't counted, and a method that doesn't hold a charge has no value for its levels. A defect that is positive at mid-gap acts as a donor, and one that is negative as an acceptor, while a neutral one may still be a deep trap. There two charges are given where a level lies within 0.1 eV, and a neutral defect's spread carrier counts as given up. The screening length is 2π times the in-plane polarisability. One-electron levels are Kohn–Sham eigenvalues above that method's valence band, aligned by the far atoms with no charge correction. They're among the ten bands on either side of the last filled one, less those that spread over the cell. Without spin or spin–orbit coupling each holds two electrons. HSE06's solid reservoirs have r²SCAN+rVV10's cells, which are scaled to its own minimum unless they hold layers, chains or molecules. In a limit that is rich in one of the host's elements, the monolayer sets the other's, and no further compound is considered. A method in which the monolayer is unstable against its elements has no such limits. Heights count from the bent sheet, and nearest atoms are in Å from the defect's middle, with z along the normal. Moments are Hirshfeld's. A small v is a vacancy.", "notes": ["At the charge +2, r²SCAN+rVV10 didn't hold a further hole at the defect.", "At the charge +1, r²SCAN+rVV10 didn't hold a further hole at the defect."], "host_values": {"lattice_constants_Å": {"HSE06": [3.287], "r²SCAN+rVV10": [3.299], "rev-vdW-DF2": [3.304]}, "bonds_in_HSE06_Å": {"W–Se": [2.52]}, "band_gap_eV": {"HSE06": 2.08, "screened hybrid": 2.58, "r²SCAN+rVV10": 1.7, "rev-vdW-DF2": 1.6, "r²SCAN+rVV10 with spin–orbit coupling": 1.41, "G₀W₀ from r²SCAN, on HSE06's structure": 2.35}, "valence_band_from_the_vacuum_eV": {"HSE06": -5.47, "screened hybrid": -5.77, "r²SCAN+rVV10": -5.34, "rev-vdW-DF2": -5.31, "r²SCAN+rVV10 with spin–orbit coupling": -5.09}, "static_screening_length_in_r²SCAN+rVV10_Å": 44.1, "formation_energy_eV_per_formula_unit": {"HSE06": -1.94, "r²SCAN+rVV10": -1.62, "rev-vdW-DF2": -1.48}}, "formation_energy_when_neutral_eV": {"from N₂ gas and solid Se (P3_121)": {"HSE06": 2.97, "r²SCAN+rVV10": 2.06, "rev-vdW-DF2": 1.78}, "on the two limits": "They are lower bounds, since a guest's own compounds with the host's elements may form first, which can raise them by several eV.", "W-rich, with N from N₂ gas": {"HSE06": 1.02, "r²SCAN+rVV10": 0.44, "rev-vdW-DF2": 0.3}, "Se-rich, with N from N₂ gas": {"HSE06": 2.97, "r²SCAN+rVV10": 2.06, "rev-vdW-DF2": 1.78}}, "energy_to_part_it_into_its_two_neutral_defects_eV": {"HSE06": 0.24, "r²SCAN+rVV10": 0.25, "rev-vdW-DF2": 0.29}, "charge_with_the_Fermi_level_at_mid_gap": {"HSE06": "0 or -1", "screened hybrid": "0 or -1", "r²SCAN+rVV10": "0 or -1", "rev-vdW-DF2": "0 or -1"}, "charges_stable_within_the_gap": {"HSE06": [0, -1, -2], "screened hybrid": [0, -1, -2]}, "charge_transition_levels": [{"transition": "(0/-1)", "from_the_vacuum_eV": {"HSE06": -4.5, "screened hybrid": -4.52, "r²SCAN+rVV10": -4.48, "rev-vdW-DF2": -4.48, "r²SCAN+rVV10 with spin–orbit coupling": -4.46}, "above_the_valence_band_eV": {"HSE06": 0.97, "screened hybrid": 1.25, "r²SCAN+rVV10": 0.86, "rev-vdW-DF2": 0.83, "r²SCAN+rVV10 with spin–orbit coupling": 0.63}, "below_the_conduction_band_eV": {"HSE06": 1.1, "screened hybrid": 1.33, "r²SCAN+rVV10": 0.84, "rev-vdW-DF2": 0.77, "r²SCAN+rVV10 with spin–orbit coupling": 0.78}}, {"transition": "(-1/-2)", "from_the_vacuum_eV": {"HSE06": -3.57, "screened hybrid": -3.58, "r²SCAN+rVV10": -3.57, "rev-vdW-DF2": -3.6, "r²SCAN+rVV10 with spin–orbit coupling": -3.55}, "above_the_valence_band_eV": {"HSE06": 1.91, "screened hybrid": 2.18, "r²SCAN+rVV10": 1.77, "rev-vdW-DF2": 1.71, "r²SCAN+rVV10 with spin–orbit coupling": 1.53}, "below_the_conduction_band_eV": {"HSE06": 0.17, "screened hybrid": 0.39, "r²SCAN+rVV10": -0.07, "rev-vdW-DF2": -0.11, "r²SCAN+rVV10 with spin–orbit coupling": -0.12}}], "agreement_of_the_methods": "HSE06, r²SCAN+rVV10 and rev-vdW-DF2 agree on the sign of the formation energy from the elements, and span 1.19 eV, or 40% of the largest. HSE06, screened hybrid, r²SCAN+rVV10 and rev-vdW-DF2 agree on its charge at mid-gap, though a level lies close to there. From the vacuum, the 4 functionals' (0/-1) levels span 0.04 eV, or 2% of HSE06's gap. From the vacuum, the 4 functionals' (-1/-2) levels span 0.03 eV, or 1% of HSE06's gap.", "states": [{"charge": 0, "method": "HSE06", "net_spin_μB": 0, "structure": "One N lies 0.80 Å inwards and 0.07 Å sideways from a site of Se, with 3 W at 1.97, 1.99 and 2.02 Å. One N lies 0.80 Å inwards and 0.07 Å sideways from a site of Se, with 3 W at 1.97, 1.99 and 2.02 Å. The two sites are 3.29 Å apart, in one plane of atoms. The N and the other N are 3.15 Å apart.", "Bader_charges_e": ["N -1.32", "N -1.32"], "one_electron_levels_in_the_gap_eV": {"HSE06": ["0.80: empty, 47% on W, 36% on Se, 17% on N"], "r²SCAN+rVV10 with spin–orbit coupling": ["0.31 (×2): empty"]}, "nearest_atoms": ["N 0.79 -1.36 0.73", "N -0.79 1.36 0.73", "W -0.66 -0.38 -0.19", "W 0.84 -3.15 -0.14", "W -2.31 2.30 -0.14", "W 0.73 2.31 -0.19", "W 2.37 -0.52 -0.19", "Se -0.81 1.45 -2.03", "Se 0.85 -1.43 -2.03", "Se 2.31 1.34 1.53", "Se -3.97 1.42 1.59", "Se -0.76 -4.15 1.59", "Se -2.33 -1.35 1.52", "Se 4.01 -1.39 1.56", "Se 0.80 4.16 1.56", "Se -2.40 4.19 1.56", "Se 2.43 -4.17 1.56", "W -2.45 -3.30 -0.05", "W -4.09 -0.47 -0.05"], "next_states_found": [{"higher_by_eV": {"HSE06": 0.37}, "net_spin_μB": 2, "structure": "One N lies 0.80 Å inwards and 0.06 Å sideways from a site of Se, with 3 W at 1.97, 2.00 and 2.03 Å. One N lies 0.80 Å inwards and 0.06 Å sideways from a site of Se, with 3 W at 1.97, 2.00 and 2.03 Å. The two sites are 3.29 Å apart, in one plane of atoms. The N and the other N are 3.16 Å apart."}]}, {"charge": -1, "method": "HSE06", "net_spin_μB": 1, "structure": "One N lies 0.77 Å inwards and 0.08 Å sideways from a site of Se, with 3 W at 2.01 Å. One N lies 0.77 Å inwards and 0.08 Å sideways from a site of Se, with 3 W at 2.01 Å. The two sites are 3.29 Å apart, in one plane of atoms. The N and the other N are 3.14 Å apart.", "largest_moments_μB": ["N 0.13", "N 0.13", "W 0.08", "W 0.08", "Se 0.08", "W 0.07", "W 0.07"], "Bader_charges_e": ["N -1.33", "N -1.33"], "one_electron_levels_in_the_gap_eV": {"HSE06": ["0.47: up, filled, 47% on W, 35% on Se, 17% on N", "0.13: down, filled, 57% on W, 30% on Se, 14% on N", "1.05: down, empty, 45% on W, 37% on Se, 18% on N"], "r²SCAN+rVV10 with spin–orbit coupling": ["0.28: filled", "0.52: empty"]}, "charge_correction_eV": 0.76, "nearest_atoms": ["N 0.78 -1.36 0.76", "N -0.78 1.36 0.76", "W -0.68 -0.39 -0.21", "W 0.82 -3.15 -0.14", "W -2.31 2.28 -0.15", "W 2.35 -0.53 -0.19", "W 0.72 2.30 -0.19", "Se -0.81 1.44 -2.03", "Se 0.84 -1.42 -2.03", "Se 2.32 1.34 1.53", "Se -2.31 -1.33 1.54", "Se 4.00 -1.39 1.56", "Se -3.97 1.43 1.58", "Se 0.80 4.15 1.56", "Se -0.75 -4.16 1.58", "Se -2.40 4.17 1.56", "Se 2.42 -4.17 1.56", "W -2.43 -3.29 -0.06", "W -4.07 -0.46 -0.06"]}, {"charge": -2, "method": "HSE06", "net_spin_μB": 0, "structure": "One N lies 0.75 Å inwards and 0.08 Å sideways from a site of Se, with 3 W at 2.00 (×2) and 2.04 Å. One N lies 0.75 Å inwards and 0.08 Å sideways from a site of Se, with 3 W at 2.00 (×2) and 2.04 Å. The two sites are 3.28 Å apart, in one plane of atoms. The sheet bends by 0.1 Å across the cell. The N and the other N are 3.14 Å apart.", "Bader_charges_e": ["N -1.34", "N -1.34"], "one_electron_levels_in_the_gap_eV": {"HSE06": ["0.07: filled, 63% on W, 27% on Se, 10% on N", "0.18: filled, 59% on W, 30% on Se, 11% on N", "0.70: filled, 46% on W, 36% on Se, 19% on N"], "r²SCAN+rVV10 with spin–orbit coupling": ["0.48 (×2): filled"]}, "charge_correction_eV": 3.04, "nearest_atoms": ["N 0.78 -1.36 0.78", "N -0.78 1.36 0.78", "W 2.32 -0.54 -0.18", "W 0.70 2.28 -0.18", "W 0.81 -3.13 -0.15", "W -2.30 2.27 -0.15", "W -0.69 -0.40 -0.25", "Se 0.83 -1.41 -2.05", "Se -0.81 1.43 -2.05", "Se -2.28 -1.31 1.54", "Se 2.33 1.34 1.53", "Se 3.99 -1.38 1.56", "Se 0.80 4.15 1.56", "Se -2.40 4.16 1.57", "Se 2.40 -4.16 1.57", "Se -3.97 1.43 1.57", "Se -0.74 -4.16 1.57", "W -2.42 -3.28 -0.08", "W -4.05 -0.45 -0.08"]}], "run_times": ["r²SCAN+rVV10 single point in our DFT code (48 atoms): 18 s on 4 vCPUs (AMD EPYC).", "r²SCAN+rVV10 rough relaxations of the search, up to eight in turn, in our DFT code, 13 runs (48 atoms): 43 to 2,182 s each on 4 vCPUs (AMD EPYC, Intel Xeon).", "relaxations with a learned potential, and not DFT (48 atoms): 7 s on one shared H100.", "relaxations with the learned potential PET-MAD, and not DFT (48 atoms): 100 s on 16 vCPUs (AMD EPYC).", "r²SCAN+rVV10 single point in our DFT code, 5 runs (108 atoms): 47 to 522 s each on 16 vCPUs (AMD EPYC, Intel Xeon).", "r²SCAN+rVV10 relaxation in our DFT code, 6 runs (108 atoms): 79 to 674 s each on 16 vCPUs (AMD EPYC, Intel Xeon).", "HSE06 single point in our DFT code (108 atoms): 17 s on one H200.", "HSE06 relaxation in our DFT code, 4 runs (108 atoms): 15 to 25 s each on one H100.", "HSE06 search for a lower electronic state in our DFT code, 3 runs (108 atoms): 58 to 87 s each on one H100.", "r²SCAN+rVV10 search for a lower electronic state in our DFT code, 3 runs (108 atoms): 405 to 458 s each on 16 vCPUs (AMD EPYC, Intel Xeon).", "screened hybrid single point in our DFT code (108 atoms): 36 s on one H200.", "screened hybrid single point with a search for a lower electronic state in our DFT code, 3 runs (108 atoms): 64 to 149 s each on one H100.", "rev-vdW-DF2 single point in our DFT code (108 atoms): 42 s on 16 vCPUs (AMD EPYC).", "rev-vdW-DF2 relaxation with a search for a lower electronic state in our DFT code, 3 runs (108 atoms): 109 to 1,521 s each on 16 vCPUs (AMD EPYC, Intel Xeon).", "r²SCAN+rVV10 spin–orbit single point in our DFT code (108 atoms): 15 s on one H200.", "r²SCAN+rVV10 spin–orbit single point with a search for a lower electronic state in our DFT code, 3 runs (108 atoms): 25 to 56 s each on one H100."]}